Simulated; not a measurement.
{"formula": "Sr2MgAu2", "space_group": "C2/m", "property": "plasma frequency and Fermi velocity", "method": {"name": "r²SCAN", "program": "The DFT code and BoltzTraP2 26.3.1", "known_error": "In our tests on 28 metals, its plasma frequencies missed the measured ones by 13% in the median and were mostly too high, most of all in the magnets Fe and FeSn, at 1.7 and 2.6 times the measured."}, "notes": ["BoltzTraP2 interpolated the bands from 1589 irreducible k-points. The sums over the Fermi surface are at 300 K, without spin–orbit coupling. The plasma frequency is Drude's, unscreened. All electrons are taken to have one mean free path λ, which isn't calculated. Correlations that make electrons heavier are left out."], "structure": {"cell": {"a": 12.762, "b": 4.444, "c": 11.483, "beta": 119.93}, "sites": [["Sr", "4i", 0.013, 0, 0.1755], ["Sr", "4i", 0.1783, 0, 0.6079], ["Mg", "4i", 0.279, 0, 0.1199], ["Au", "4i", 0.365, 0, 0.9363], ["Au", "4i", 0.4963, 0, 0.6259]], "relaxed_in": "r²SCAN", "starting_structure": "a calculated one from the Alexandria database"}, "values": {"plasma_frequency_eV": 3.25, "rms_fermi_velocity_1e5_m_per_s": 4.78, "resistivity_times_mean_free_path_1e-16_ohm_m2": 24.9, "lowest_plasma_frequency_eV": 3.08, "highest_plasma_frequency_eV": 3.43, "resistivity_times_mean_free_path_along_best_axis_1e-16_ohm_m2": 22.6, "resistivity_times_mean_free_path_along_worst_axis_1e-16_ohm_m2": 28.0}, "ground_state": {"method": "r²SCAN", "program": "dft", "energy_above_hull_meV_per_atom": 23, "magnetic_order": "none"}, "notes_on_the_results": {"notes": ["The plasma frequency is 3.43 eV along b, 3.24 at 13° from the normal to the bc plane and 3.08 at 13° from c, with a root mean square of 3.25. On their own k-mesh, these sums have 0.50 states per eV and atom at the Fermi level.", "The resistivity times λ is 22.6 × 10⁻¹⁶ Ω m² along b, 24.5 at 7° from a and 28.0 at 7° from the normal to the ab plane, with a harmonic mean of 24.9."]}, "run_times": {"this_property": ["r²SCAN single point with band energies, 8 runs (10 atoms, 160 k-points): from 15 s (bands at 85 k-points) to 28 s (bands at 795 k-points) on 16 vCPUs (AMD EPYC), summing to 2.8 min.", "BoltzTraP2, band interpolation and Boltzmann transport, 4 runs (10 atoms, 6 bands): from 4 s (85 irreducible k-points) to 13 s (1,589 irreducible k-points) on 4 vCPUs (AMD EPYC), summing to 27 s.", "Together these used 46 vCPU-minutes."]}}